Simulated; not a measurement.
{"formula": "VCr2Pt8", "space_group": "Immm", "property": "magnetic ground state among collinear orders", "method": {"name": "r²SCAN", "program": "dft", "known_error": "On metals of V to Ni other than oxides and halides in our tests, it told rightly whether a magnet has a net moment or is an antiferromagnet in 82 of 96, made strong magnets' net moments 14% too large on average, and gave moments to 13 of 22 that have no magnetic order. Its competing phases and elements may have used any of our builds. Put on one zero, their energies agreed within 0.13 meV per atom in nine of ten, but about one magnetic run in fifty ended in another state."}, "notes": ["The moments are spins alone, and a site's is that within a sphere whose radius is about 0.4 of its atom's shortest bond.", "A label such as Pt2 counts that element's sites, in the structure's order.", "The values with spin–orbit coupling rest on a further run, with no atom moved and the spins started along c. All the others leave it out.", "r²SCAN puts the magnetic metals Cr, Fe and Co too low in energy beside many of their compounds, so one that has been made can seem unstable, most of all where that element is among its competing phases.", "Plain r²SCAN's moments in the antiferromagnetic metals that we tested were about right where the measured ones are large, but 1 to 2 μB too high where those are about 2 μB or less. Plain r²SCAN also gives moments, small or large, to many metals that have no magnetic order."], "caution": "Some of these results are doubtful; see the notes after them.", "values": {"magnetic_order": "antiferromagnetic", "kind_of_order_is_decided_in_this_method": true, "net_moment_μB_per_formula_unit": 0.0, "site_moments_μB": {"Cr": [2.99, -2.99], "Pt2": [0.04, -0.04], "Pt3": [0.05, -0.05]}, "with_spin_orbit": {"sizes_of_spin_moments_μB": {"Cr": 2.99}}, "without_it_on_the_same_k_points": {"sizes_of_spin_moments_μB": {"Cr": 2.99}}, "list_of_orders": [{"order": "the ground state's order (spins opposed in all of the Cr–Cr pairs at 3.74 Å, none at 3.85 Å and all at 4.73 Å)", "energy_meV_per_magnetic_atom": -45}, {"order": "spins opposed in none of the Cr–Cr pairs at 3.74 Å, all at 3.85 Å and half at 4.73 Å", "energy_meV_per_magnetic_atom": -45}, {"order": "spins opposed in all of the Cr–Cr pairs at 3.74 Å, none at 3.85 Å and none at 4.73 Å", "energy_meV_per_magnetic_atom": -44}, {"order": "spins opposed in all of the Cr–Cr pairs at 3.74 Å, none at 3.85 Å and half at 4.73 Å", "energy_meV_per_magnetic_atom": -27}, {"order": "parallel spins", "energy_meV_per_magnetic_atom": 0}]}, "structure": {"cell": {"a": 3.847, "b": 7.687, "c": 11.49}, "sites": [["V", "2a", 0, 0, 0], ["Cr", "4i", 0, 0, 0.339], ["Pt", "4h", 0, 0.2413, 0.5], ["Pt", "4j", 0.5, 0, 0.1626], ["Pt", "8l", 0, 0.2548, 0.1633]], "relaxed_in": "r²SCAN", "starting_structure": "a calculated one from the Alexandria database"}, "ground_state": {"method": "r²SCAN", "program": "dft", "energy_above_hull_meV_per_atom": 100}, "notes_on_the_results": {"notes": ["By their coarse meshes of k-points, the list's energies can be several meV off.", "Spins are opposed in all of the Cr–Cr pairs at 3.70 Å and in none at 3.85 Å. The spins form alternating (011) layers, 2.1 to 4.3 Å apart.", "This is the lowest state found from nine collinear starts. The list's distances and energies, per Cr, are from rougher runs with fewer k-points, on the structure relaxed from parallel spins. With the two compared states relaxed and with the full k-points, this state lies 48 meV per Cr below parallel spins. The list leaves out further states, from −21 up."]}}